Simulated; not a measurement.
{"title": "Next cycle's ligand exchange, on α-cristobalite SiO₂(101) with 4.9 single silanols per nm²: first LaCp₃ binds at O–H and loses Cp as CpH; then H₂O replaces the grafted group's Cp with OH, releasing CpH (twice); and in this step SiCl₄ binds at the grafted group's O–H and loses Cl as HCl", "sort": "next cycle's ligand exchange", "process": "Steps of this sort occur in a precursor's half-cycle of atomic layer deposition. These molecules and this surface are one of many combinations that were calculated for comparison, and need not be a working process.", "equation": "La–O–H* + SiCl₄ → La–O–SiCl₃* + HCl", "notation": "A star marks what is bound to the surface. The atoms before a grafted atom count the surface's hydrogens that its ligands have taken, and it may be bonded to more. Cp is cyclopentadienyl.", "surface": "α-cristobalite SiO₂(101) with 4.9 single silanols per nm², carrying the product of O–H* + LaCp₃ → O–La(C₅H₅)₂* + CpH, and then of O–La(C₅H₅)₂* + H₂O → O–La(C₅H₅)(OH)* + CpH, and then of O–La(C₅H₅)(OH)* + H₂O → O–La(OH)₂* + CpH. Its La atom is bonded to two O and two OH of the face's own", "molecules": ["LaCp₃, tris(cyclopentadienyl)lanthanum", "H₂O, water", "SiCl₄, silicon tetrachloride", "HCl, hydrogen chloride"], "series": [{"series": "on α-cristobalite SiO₂(101) with 4.9 single silanols per nm²: first LaCp₃ binds at O–H and loses Cp as CpH; then H₂O replaces the grafted group's Cp with OH, releasing CpH (twice); and in this step MCl₄ binds at the grafted group's O–H and loses Cl as HCl", "what_changes": "the central atom M", "here": "Si"}, {"series": "on α-cristobalite SiO₂(101) with 4.9 single silanols per nm², at a grafted M–OH: SiCl₄ binds at O–H and loses Cl as HCl", "what_changes": "the hydroxide or amide that is grafted beneath", "here": "La(OH)₂"}], "method": {"slab": "The slab was cut from the bulk crystal, with two sheets of tetrahedra. Its lowest layers are held at the bulk's places, and their cut bonds are capped with H. Its top was annealed with the learned potential PET-MAD-S 1.6, and r²SCAN+rVV10 then chose among several forms. The cell has r²SCAN+rVV10's own lattice constants. For this record DFT relaxed all but the 40 held atoms of the slab's 116 (LaSi₃₂H₁₇O₆₆), in a periodic cell of 12.86 by 12.86 Å at 99° (1.63 nm²) that is 27.5 Å high. Any DFT that went into making the slab beforehand, as for its lattice constants, was done in our DFT code, another plane-wave PAW code.", "dft": "Plane-wave PAW DFT in VASP 6.6.1, with a cutoff of 500 eV, the Γ point alone, Gaussian smearing of 0.01 eV and a dipole correction. Each gas is one molecule in a box, at the same cutoff. The PAW datasets are VASP's Cl_h, H_GW, La_GW, O_GW_new and Si, whose projectors are applied in real space on slabs. Structures were converged on r²SCAN+rVV10's own forces, to 0.03 eV/Å unless a doubt says otherwise, by our optimiser, in which a learned potential only chooses the next point. Each energy is then a single point from a fresh start, with its total moment held at a whole number. Where a closed shell on a slab had orbitals that polarise easily, or a narrow gap, a start with opposed moments was tried too, and a triplet if that won, if the gap was narrow or, in r²SCAN+rVV10, if one atom had filled and empty levels close together. A molecule with a small gap was tried at other total moments. Other methods began from r²SCAN+rVV10's moments, and on a slab kept an open shell's total. The lowest state is given, and that search can miss a lower one. The values in HSE06-D3(BJ), rev-vdW-DF2 and RPBE are such single points on r²SCAN+rVV10's structures, and not those methods' own minima or saddles. RPBE has no dispersion term, so can put a state that dispersion binds, as it does a large adsorbed molecule, far too high. Short launches in RPBE start each run, seed its spins, and print the charges of r²SCAN+rVV10's orbitals, which they then hold still. Their energies and forces, of which VASP can warn, aren't used.", "search": "Paths were searched with the potential PET-MAD (PET-MAD-S 1.6, learned from r²SCAN without spin), with D3(BJ) added. From 8 choices of reacting atoms it relaxed 263 poses with the bonds half made, tried to climb from 49 of them to saddles, and drove the bonds from 20 other starts, and found 7 paths, repeats included. The choices were of these sorts: at an OH bonded to one La, with that group's own hydrogen; at an OH bonded to one La, whose proton is passed on by an OH bonded to one La and one Si. A second learned potential made 175 further searches for saddles and relaxed 200 poses of the adsorbed gas. 6 of the lowest paths were then tried in DFT. The record gives one that runs downhill from the gas if there is one, and otherwise the lowest, preferring those without side reactions. Each saddle has a negative curvature in DFT, and was followed down on both sides. A lower path, or another reaction altogether, may exist. Any barrier between the gas and the path's start wasn't searched for in DFT.", "zero_point_terms": "They are harmonic, from the vibrations of 10 atoms at and around the reacting bonds, with all the others held. Each is for r²SCAN+rVV10's own states, and needn't suit a method whose value is between others. DFT's are from central differences of 0.03 Å, which soften the turning of an X–H, so that a free H₂'s or HF's reads up to about 200i cm⁻¹. "}, "known_errors": ["This sort of step missed our check against measurements. Against 4 measured apparent activation energies, of silanes with silica's OH and of water with Al–CH₃, with zero-point terms added, r²SCAN+rVV10 was off by 0.27 eV on average (31% of their mean size), and too low in 2. On the same structures the error was 0.26 eV (30%) in HSE06-D3(BJ), 0.28 eV (33%) in rev-vdW-DF2, 0.48 eV (56%) in RPBE. Of 5 differences over 0.3 eV between those cases, r²SCAN+rVV10 had the right sign in 3, and was off by 0.45 eV (55%) on average. One reference was measured in supercritical CO₂, and one is our slope through two measured rates. No barrier of a metal precursor, or on a nitride, was checked. As a rough test of energies, one molecule's ligand exchanges in r²SCAN+rVV10 released this share of a whole cycle's measured heat, which includes the film's condensation: 72% for Al₂O₃. These checks, and any counts of repeated searches, are from calculations in our DFT code, another code. On our DFT code's structures for 81 cases, VASP's barriers and energies differed from that code's by a mean 0.016 eV in r²SCAN+rVV10 (1.4% of their mean size), by 0.009 eV or less in HSE06-D3(BJ) and RPBE (under 1%), and by 0.031 eV in rev-vdW-DF2 (3%). In the 38 quickest of 64 cases that were repeated whole, r²SCAN+rVV10's values differed by a median 0.013 eV (1%). But three of those searches ended with another path or site, and had values up to fourfold, or 1.5 eV, apart.", "In 97 random steps of this kind, searched with one potential, a second search with twice the tries found a path more than 0.1 eV lower, or one with no barrier, in 16, where barriers averaged 0.9 eV. Three slower ones hadn't ended, and neither search can find a mechanism that wasn't among its routes.", "In our DFT code, a finer k-mesh moved barriers and reaction energies by under 0.01 eV on average (under 1%), and by 0.17 eV at most.", "Energies are electronic ones, extrapolated to no smearing, with no zero-point, thermal or entropy terms and no spin–orbit coupling. They hold for this slab and coverage, and the slab's size wasn't varied for this case."], "doubts": ["Some of these results are doubtful; see the notes after them."], "reacting_bonds": {"site_and_mechanism": "at an OH bonded to one La, with that group's own hydrogen", "bonds_to_form": ["H116–Cl118", "Si117–O115"], "bonds_to_break": ["O115–H116", "Si117–Cl118"]}, "outcome": "Two saddles were found on the path. The path's largest rise is from intermediate 1 to the products apart.", "values": [{"quantity": "barrier", "definition": "The energy of saddle 2 less that of intermediate 1. It's the path's largest rise from a minimum to a later saddle.", "eV": {"r²SCAN+rVV10": 0.56, "HSE06-D3(BJ)": 0.57, "rev-vdW-DF2": 0.49, "RPBE": 0.37}, "agreement": "The slab's 3 methods with dispersion span 0.08 eV, or 14% of r²SCAN+rVV10's value.", "zero_point_term_to_add_eV": {"r²SCAN+rVV10": -0.1}}, {"quantity": "saddle's energy from the gas", "definition": "The energy of saddle 1 less that of the reactants apart. It's negative where the saddle lies below the gas's level.", "eV": {"r²SCAN+rVV10": -0.91, "HSE06-D3(BJ)": -0.96, "rev-vdW-DF2": -0.78, "RPBE": 0.07}, "agreement": "The slab's 3 methods with dispersion agree on the sign, and span 0.18 eV, or 20% of r²SCAN+rVV10's value. RPBE, without dispersion, has the opposite sign to r²SCAN+rVV10.", "zero_point_term_to_add_eV": {"r²SCAN+rVV10": 0.07}}, {"quantity": "reverse barrier, out of an earlier well", "definition": "The energy of saddle 1 less that of intermediate 1. It's the largest such rise on the way back from the path's end. Intermediate 1 comes before the step's own change is complete, and from the path's end back to it the largest rise is only 0.02 eV in r²SCAN+rVV10.", "eV": {"r²SCAN+rVV10": 0.99, "HSE06-D3(BJ)": 0.97, "rev-vdW-DF2": 0.9, "RPBE": 0.98}, "agreement": "The slab's 3 methods with dispersion span 0.09 eV, or 9% of r²SCAN+rVV10's value.", "zero_point_term_to_add_eV": {"r²SCAN+rVV10": 0.02}}, {"quantity": "largest rise", "definition": "Each method's own largest rise from one state to a later one, between the reactants and the products, among the states that it calculated. In r²SCAN+rVV10 it's from intermediate 1 to the products apart.", "eV": {"r²SCAN+rVV10": 0.9, "HSE06-D3(BJ)": 0.82, "rev-vdW-DF2": 0.76, "RPBE": 0.37}, "agreement": "The slab's 3 methods with dispersion span 0.14 eV, or 16% of r²SCAN+rVV10's value.", "zero_point_term_to_add_eV": {"r²SCAN+rVV10": -0.12}}, {"quantity": "adsorption energy", "definition": "The energy of the path's start less that of the reactants apart. It's negative where the gas binds. In that state O115–Si117 formed already, though none of the step's bonds has parted. Only places near the reacting sites were searched.", "eV": {"r²SCAN+rVV10": -1.34, "HSE06-D3(BJ)": -1.4, "rev-vdW-DF2": -1.19, "RPBE": -0.17}, "agreement": "The slab's 3 methods with dispersion agree on the sign, and span 0.21 eV, or 16% of r²SCAN+rVV10's value. RPBE, without dispersion, has the same sign as r²SCAN+rVV10.", "zero_point_term_to_add_eV": {"r²SCAN+rVV10": 0.08}}, {"quantity": "reaction energy", "definition": "The energy of the products apart less that of the reactants apart. It's negative where the step releases energy. The surface after was relaxed from this path's end, and may not be in its lowest form.", "eV": {"r²SCAN+rVV10": -1.0, "HSE06-D3(BJ)": -1.11, "rev-vdW-DF2": -0.92, "RPBE": -0.68}, "agreement": "The slab's 3 methods with dispersion agree on the sign, and span 0.19 eV, or 19% of r²SCAN+rVV10's value. RPBE, without dispersion, has the same sign as r²SCAN+rVV10.", "zero_point_term_to_add_eV": {"r²SCAN+rVV10": -0.07}}, {"quantity": "reaction energy to the lowest product found", "definition": "The same equation's energy, to the lowest product of a separate search over sites and conformers, which a learned potential proposed and DFT relaxed. No path to that product was calculated. This case's series take this value. Its route or site, before it relaxed: at an OH on La, with the proton of a neighbour, an OH bonded to one La and one Si, with the protons on and beside the graft free to move. In it O98 is bonded to Si74 and La112; O105 is bonded to H109, Si81 and La112; H109 is bonded to O105; O113 is bonded to H116, H114 and La112; H114 is bonded to O113; O115 is bonded to Si117 and La112; H116 is bonded to O113; Si117 is bonded to O115, Cl119, Cl120 and Cl121.", "eV": {"r²SCAN+rVV10": -1.32, "HSE06-D3(BJ)": -1.34, "rev-vdW-DF2": -1.2, "RPBE": -0.8}, "agreement": "The slab's 3 methods with dispersion agree on the sign, and span 0.14 eV, or 11% of r²SCAN+rVV10's value. RPBE, without dispersion, has the same sign as r²SCAN+rVV10."}, {"quantity": "reaction energy before anything leaves", "definition": "The energy of the path's end less that of the reactants apart.", "eV": {"r²SCAN+rVV10": -1.36, "HSE06-D3(BJ)": -1.39, "rev-vdW-DF2": -1.22, "RPBE": -0.57}, "agreement": "The slab's 3 methods with dispersion agree on the sign, and span 0.17 eV, or 12% of r²SCAN+rVV10's value. RPBE, without dispersion, has the same sign as r²SCAN+rVV10.", "zero_point_term_to_add_eV": {"r²SCAN+rVV10": -0.03}}, {"quantity": "desorption energy of what leaves", "definition": "The energy of the products apart less that of the path's end. It includes the surface's relaxation afterwards, and no barrier to it was searched for.", "eV": {"r²SCAN+rVV10": 0.36, "HSE06-D3(BJ)": 0.28, "rev-vdW-DF2": 0.3, "RPBE": -0.11}, "agreement": "The slab's 3 methods with dispersion agree on the sign, and span 0.08 eV, or 22% of r²SCAN+rVV10's value. RPBE, without dispersion, has the opposite sign to r²SCAN+rVV10.", "zero_point_term_to_add_eV": {"r²SCAN+rVV10": -0.04}}], "rate_constants": {"about": "log₁₀ of rates in s⁻¹ over one saddle at one site, by harmonic transition-state theory. Each takes its method's energies, and r²SCAN+rVV10's quantum vibrations of the atoms that the zero-point terms cover, with those under 50 cm⁻¹ raised to that. The spread is that of the methods with dispersion. It isn't the whole error, since tunnelling, other paths, anharmonic motion and the other atoms' entropy are left out. None is given where a barrier is too low for the theory, or from a molecule that the method binds by under 3kT. They haven't been checked against measurements, and aren't rates of growth or etching.", "tables": [{"of": "From intermediate 1 over saddle 2. Another stretch of the step rises by more than this barrier, so the whole step can be slower.", "rates": [{"celsius": 100, "log10_per_second": {"r²SCAN+rVV10": 6.3, "HSE06-D3(BJ)": 6.2, "rev-vdW-DF2": 7.2, "RPBE": 8.8}, "spread_in_decades": 1.0}, {"celsius": 200, "log10_per_second": {"r²SCAN+rVV10": 7.7, "HSE06-D3(BJ)": 7.6, "rev-vdW-DF2": 8.4, "RPBE": 9.7}, "spread_in_decades": 0.8}, {"celsius": 300, "log10_per_second": {"r²SCAN+rVV10": 8.6, "HSE06-D3(BJ)": 8.5, "rev-vdW-DF2": 9.2, "RPBE": 10.2}, "spread_in_decades": 0.7}, {"celsius": 400, "log10_per_second": {"r²SCAN+rVV10": 9.2, "HSE06-D3(BJ)": 9.2, "rev-vdW-DF2": 9.8, "RPBE": 10.6}, "spread_in_decades": 0.6}]}, {"of": "Backwards from intermediate 1 over saddle 1.", "rates": [{"celsius": 100, "log10_per_second": {"r²SCAN+rVV10": -1.9, "HSE06-D3(BJ)": -1.6, "rev-vdW-DF2": -0.6, "RPBE": -1.6}, "spread_in_decades": 1.3}, {"celsius": 200, "log10_per_second": {"r²SCAN+rVV10": 1.0, "HSE06-D3(BJ)": 1.2, "rev-vdW-DF2": 2.1, "RPBE": null}, "spread_in_decades": 1.1}, {"celsius": 300, "log10_per_second": {"r²SCAN+rVV10": 2.9, "HSE06-D3(BJ)": 3.1, "rev-vdW-DF2": 3.8, "RPBE": null}, "spread_in_decades": 0.9}, {"celsius": 400, "log10_per_second": {"r²SCAN+rVV10": 4.3, "HSE06-D3(BJ)": 4.4, "rev-vdW-DF2": 5.0, "RPBE": null}, "spread_in_decades": 0.7}]}]}, "notes": ["Where two minima follow each other on the path, the saddle between them wasn't located. They can differ in conformation or in bonding.", "In the search for the lowest product the protons around the graft could move. So its bridging O usually keeps an H, with a neighbouring group having lost one instead, and the graft can gain a further bond to the surface. The equation shows neither.", "HSE06-D3(BJ)'s exact exchange is on VASP's coarser grid (PRECFOCK = Fast). "], "states": {"about": "All of these are r²SCAN+rVV10's, unless a key names another method. An atom's number is its place in the cell, and a bonded neighbour is any atom within about 1.3 times the sum of the covalent radii, which at a saddle can be a mere contact. Energies count from the surface before the step, with any arriving gas far away. An imaginary wavenumber is from DFT's curvature along a direction that the optimiser's model gave, so its size is roughly a lower limit. Stiff vibrations are the harmonic ones above 1300 cm⁻¹, of the atoms around the reacting bonds alone. A slab's gap and edges are those of the whole thin slab at its k-points, surface states and underside included, so they aren't the material's own. Where a molecule has no bound empty level, its LUMO is a state of its box. The dipole is the whole cell's, and is positive where its positive end is on top. Bader's charges are from VASP's smooth valence density, in basins that critic2 found, and in tests lay up to 0.23 e from those of our DFT code (about 6% of Si's, and 10% of H's). ", "in_order": [{"state": "the surface before the step", "is": "a minimum", "lengths_Å": {"O115–H116": 0.96}, "stiff_vibrations_per_cm": [2875, 3188, 3855], "bonded_neighbours_Å": {"O115": "H116 0.96, La112 2.24", "H116": "O115 0.96"}, "bader_charges_e": {"O115": -1.36, "H116": 0.64}, "gap_eV": {"r²SCAN+rVV10": 5.7, "HSE06-D3(BJ)": 6.73}, "band_edges_from_the_vacuum_eV": {"r²SCAN+rVV10": {"highest_filled": -7.07, "lowest_empty": -1.37}, "HSE06-D3(BJ)": {"highest_filled": -7.96, "lowest_empty": -1.23}}, "dipole_e_Å": 0.16}, {"state": "the arriving gas", "is": "a molecule of SiCl₄", "lengths_Å": {"Si117–Cl118": 2.02}, "bonded_neighbours_Å": {"Si117": "Cl119 2.02, Cl121 2.02, Cl120 2.02, Cl118 2.02", "Cl118": "Si117 2.02"}, "bader_charges_e": {"Si117": 2.91, "Cl118": -0.73}, "homo_lumo_gap_eV": {"r²SCAN+rVV10": 7.12, "HSE06-D3(BJ)": 7.92}}, {"state": "the path's start", "is": "a minimum", "energy_eV": -1.34, "lengths_Å": {"H116–Cl118": 3.57, "Si117–O115": 1.76, "O115–H116": 0.96, "Si117–Cl118": 2.15}, "stiff_vibrations_per_cm": [3418, 3542, 3769], "bonded_neighbours_Å": {"O115": "H116 0.96, Si117 1.76, La112 2.53", "H116": "O115 0.96", "Si117": "O115 1.76, Cl121 2.07, Cl119 2.11, Cl118 2.15, Cl120 2.19", "Cl118": "Si117 2.15, La112 3.06"}, "bader_charges_e": {"O115": -1.48, "H116": 0.69, "Si117": 2.92, "Cl118": -0.72, "sum over the atoms from the gas": 0.01}, "gap_eV": {"r²SCAN+rVV10": 5.42, "HSE06-D3(BJ)": 6.36}, "dipole_e_Å": -0.08, "other_bonds_since_the_reactants": "La112–Cl118 formed, and H109–La112 parted"}, {"state": "saddle 1", "is": "a saddle", "energy_eV": -0.91, "lengths_Å": {"H116–Cl118": 2.81, "Si117–O115": 1.69, "O115–H116": 0.97, "Si117–Cl118": 2.53}, "angles_deg": {"O115–H116–Cl118": 78, "Si117–Cl118–H116": 49, "H116–O115–Si117": 110, "Cl118–Si117–O115": 80}, "stiff_vibrations_per_cm": [3443, 3620, 3725], "bonded_neighbours_Å": {"O115": "H116 0.97, Si117 1.69, La112 2.69", "H116": "O115 0.97", "Si117": "O115 1.69, Cl121 2.03, Cl120 2.09, Cl119 2.13, Cl118 2.53", "Cl118": "Si117 2.53, La112 2.91"}, "bader_charges_e": {"O115": -1.44, "H116": 0.65, "Si117": 2.9, "Cl118": -0.73}, "gap_eV": {"r²SCAN+rVV10": 5.18, "HSE06-D3(BJ)": 6.09}, "dipole_e_Å": -0.16, "other_bonds_since_the_reactants": "La112–Cl118 formed, and H109–La112 and La112–O115 parted"}, {"state": "intermediate 1", "is": "a minimum", "energy_eV": -1.9, "lengths_Å": {"H116–Cl118": 1.99, "Si117–O115": 1.62, "O115–H116": 1.0, "Si117–Cl118": 4.14}, "stiff_vibrations_per_cm": [3038, 3430, 3600], "bonded_neighbours_Å": {"O115": "H116 1.00, Si117 1.62, La112 2.84", "H116": "O115 1.00", "Si117": "O115 1.62, Cl121 2.02, Cl120 2.02, Cl119 2.04", "Cl118": "La112 2.88"}, "bader_charges_e": {"O115": -1.51, "H116": 0.68, "Si117": 2.99, "Cl118": -0.75}, "gap_eV": {"r²SCAN+rVV10": 5.66, "HSE06-D3(BJ)": 6.65}, "dipole_e_Å": 0.02, "other_bonds_since_the_reactants": "La112–Cl118 formed, and H109–La112 and La112–O115 parted"}, {"state": "intermediate 2", "is": "a minimum", "energy_eV": -1.9, "lengths_Å": {"H116–Cl118": 1.99, "Si117–O115": 1.62, "O115–H116": 1.0, "Si117–Cl118": 4.27}, "other_bonds_since_the_reactants": "La112–Cl118 formed, and H109–La112 and La112–O115 parted"}, {"state": "saddle 2", "is": "a saddle", "energy_eV": -1.34, "lengths_Å": {"H116–Cl118": 1.3, "Si117–O115": 1.57, "O115–H116": 2.17, "Si117–Cl118": 4.04}, "angles_deg": {"O115–H116–Cl118": 123, "Si117–Cl118–H116": 18, "H116–O115–Si117": 97, "Cl118–Si117–O115": 43}, "stiff_vibrations_per_cm": [2727, 2958, 3495], "bonded_neighbours_Å": {"O115": "Si117 1.57, La112 2.34", "H116": "Cl118 1.30", "Si117": "O115 1.57, Cl121 2.03, Cl120 2.06, Cl119 2.07", "Cl118": "H116 1.30, La112 3.27"}, "bader_charges_e": {"O115": -1.52, "H116": 0.36, "Si117": 2.98, "Cl118": -0.36}, "gap_eV": {"r²SCAN+rVV10": 5.69, "HSE06-D3(BJ)": 6.82}, "dipole_e_Å": -0.14, "other_bonds_since_the_reactants": "La112–Cl118 formed, and H109–La112 parted"}, {"state": "the path's end", "is": "a minimum", "energy_eV": -1.36, "lengths_Å": {"H116–Cl118": 1.31, "Si117–O115": 1.56, "O115–H116": 2.63, "Si117–Cl118": 4.01}, "stiff_vibrations_per_cm": [2595, 2872, 3506], "bonded_neighbours_Å": {"O115": "Si117 1.56, La112 2.32", "H116": "Cl118 1.31", "Si117": "O115 1.56, Cl121 2.03, Cl119 2.07, Cl120 2.07", "Cl118": "H116 1.31, La112 3.27"}, "bader_charges_e": {"O115": -1.52, "H116": 0.34, "Si117": 2.98, "Cl118": -0.35}, "gap_eV": {"r²SCAN+rVV10": 5.69, "HSE06-D3(BJ)": 6.75}, "dipole_e_Å": -0.09, "other_bonds_since_the_reactants": "La112–Cl118 formed, and H109–La112 parted"}, {"state": "the surface after the step", "is": "a minimum", "lengths_Å": {"Si117–O115": 1.57}, "stiff_vibrations_per_cm": [3220, 3498], "bonded_neighbours_Å": {"O115": "Si117 1.57, La112 2.30", "Si117": "O115 1.57, Cl121 2.03, Cl120 2.06, Cl119 2.07"}, "bader_charges_e": {"O115": -1.52, "Si117": 2.98}, "gap_eV": {"r²SCAN+rVV10": 5.72, "HSE06-D3(BJ)": 6.76}, "band_edges_from_the_vacuum_eV": {"r²SCAN+rVV10": {"highest_filled": -7.48, "lowest_empty": -1.75}, "HSE06-D3(BJ)": {"highest_filled": -8.34, "lowest_empty": -1.58}}, "dipole_e_Å": -0.13, "other_bonds_since_the_reactants": "H109–La112 parted"}, {"state": "the leaving gas", "is": "a molecule of HCl", "lengths_Å": {"H116–Cl118": 1.28}, "stiff_vibrations_per_cm": [2976], "bonded_neighbours_Å": {"H116": "Cl118 1.28", "Cl118": "H116 1.28"}, "bader_charges_e": {"H116": 0.3, "Cl118": -0.3}, "homo_lumo_gap_eV": {"r²SCAN+rVV10": 7.79, "HSE06-D3(BJ)": 8.31}}]}, "structures": {"about": "Positions in Å of the reacting groups and the atoms that hold them, with the vacuum along +z. The slab is periodic in its plane, so two bonded atoms may be printed a cell apart. The minima and saddles are r²SCAN+rVV10's.", "the path's start": "La112 4.63 0.40 15.16; O115 6.43 0.74 16.91; H116 6.47 0.25 17.74; Si117 7.86 1.74 16.69; Cl118 6.72 2.63 15.09; Cl119 9.07 0.07 16.26; Cl120 9.49 3.12 16.20; Cl121 7.83 2.34 18.67", "saddle 1": "La112 4.67 0.49 15.17; O115 6.61 0.03 16.97; H116 6.10 0.34 17.73; Si117 8.03 0.94 16.82; Cl118 6.31 2.67 16.18; Cl119 9.13 -0.83 16.41; Cl120 9.25 2.09 15.56; Cl121 8.45 1.57 18.71", "saddle 2": "La112 4.61 0.34 15.24; O115 6.16 0.48 16.98; H116 7.04 2.31 16.21; Si117 7.41 -0.01 17.80; Cl118 6.56 2.96 15.19; Cl119 8.28 -1.69 16.95; Cl120 8.87 1.44 17.78; Cl121 7.02 -0.48 19.73", "the path's end": "La112 4.58 0.32 15.24; O115 6.04 0.30 17.04; H116 7.33 2.41 16.15; Si117 7.36 -0.05 17.80; Cl118 6.58 2.91 15.20; Cl119 8.36 -1.64 16.94; Cl120 8.69 1.54 17.68; Cl121 7.14 -0.49 19.77"}, "notes_on_the_results": {"doubts": ["Another proposed path, which might be lower, came to nothing in DFT. The path has a hump, at which no saddle was found.", "The barrier counts from a well 0.57 eV below the whole adsorbed gas, in which a ligand has passed to the surface (La112–Cl118 formed). It isn't that of a direct exchange.", "The prepared hydroxide is metastable. "]}, "run_times": ["search for the lowest product with the learned potential PET-MAD and D3(BJ), 4 runs (121 to 143 atoms): 354 to 735 s each on 16 vCPUs (AMD EPYC, Intel Xeon).", "first guesses at the step's saddles with the learned potential PET-MAD and D3(BJ), 4 runs (121 to 143 atoms): 554 to 854 s each on 16 vCPUs (AMD EPYC).", "relaxations with a learned potential, and not DFT, 5 runs (116 to 132 atoms): 28 to 58 s each on one shared H100.", "checks of the proposed structures with the learned potential PET-MAD and D3(BJ), 5 runs (121 to 143 atoms): 41 to 438 s each on 8 vCPUs (AMD EPYC, Intel Xeon).", "r²SCAN+rVV10 relaxation in VASP, with the learned potential PET-MAD choosing the steps (112 atoms): 765 s on 16 vCPUs (AMD EPYC).", "r²SCAN+rVV10 single point in VASP, after a rough start in RPBE, 31 runs (112 to 132 atoms): 249 to 861 s each on 32 vCPUs (AMD EPYC, Intel Xeon).", "r²SCAN+rVV10 relaxation of a molecule in VASP, with the learned potential PET-MAD choosing the steps, 4 runs (2 to 31 atoms): 61 to 3,383 s each on 8 vCPUs (AMD EPYC, Intel Xeon).", "r²SCAN+rVV10 single point of a molecule in VASP, after a rough start in RPBE, 4 runs (2 to 31 atoms): 85 to 717 s each on 8 vCPUs (AMD EPYC, Intel Xeon).", "r²SCAN+rVV10 relaxation in VASP, with the learned potential PET-MAD choosing the steps, 24 runs (116 to 132 atoms): 411 to 1,885 s each on 32 vCPUs (AMD EPYC, Intel Xeon).", "search for the step's paths with the learned potential PET-MAD and D3(BJ) (121 atoms): 10,893 s on 16 vCPUs (AMD EPYC).", "searches for saddles and their ends with a learned potential, and not DFT, 3 runs (121 atoms): 29 to 394 s each on one shared H100.", "turning groups about their bonds, with no energies: 3 s on 4 vCPUs (AMD EPYC).", "r²SCAN+rVV10 search for saddles and their ends in VASP, with the learned potential PET-MAD choosing the steps (121 atoms): 69,843 s on 32 vCPUs (AMD EPYC).", "relaxations with the learned potential PET-MAD and D3(BJ), 2 runs (119 atoms): 83 to 174 s each on 16 vCPUs (AMD EPYC, Intel Xeon).", "rev-vdW-DF2 single point in VASP, after a rough start in RPBE, 8 runs (116 to 121 atoms): 332 to 811 s each on 16 vCPUs (AMD EPYC, Intel Xeon).", "RPBE single point in VASP, after a rough start in RPBE, 8 runs (116 to 121 atoms): 250 to 625 s each on 16 vCPUs (AMD EPYC, Intel Xeon).", "HSE06-D3(BJ) single point in VASP, after a rough start in RPBE, 8 runs (116 to 121 atoms): 505 to 1,387 s each on 32 vCPUs (AMD EPYC, Intel Xeon).", "rev-vdW-DF2 single point of a molecule in VASP, after a rough start in RPBE, 2 runs (2 to 5 atoms): 37 to 49 s each on 8 vCPUs (AMD EPYC).", "RPBE single point of a molecule in VASP, after a rough start in RPBE, 2 runs (2 to 5 atoms): 19 to 23 s each on 8 vCPUs (AMD EPYC, Intel Xeon).", "HSE06-D3(BJ) single point of a molecule in VASP, after a rough start in RPBE, 2 runs (2 to 5 atoms): 27 to 42 s each on 8 vCPUs (AMD EPYC).", "r²SCAN+rVV10 force constants by finite differences in VASP, 7 runs (116 to 121 atoms): 4,012 to 11,259 s each on 32 vCPUs (AMD EPYC, Intel Xeon).", "r²SCAN+rVV10 force constants by finite differences in VASP, 2 runs (2 to 5 atoms): 205 to 1,068 s each on 8 vCPUs (AMD EPYC, Intel Xeon)."]}